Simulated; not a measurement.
{"fragment": "PH2", "formula": "PH2", "face": "NiAl(100)", "about": "Part of a network of reactions for the thermal atomic layer deposition of NiAl on itself. The slab was cut from the crystal at rev-vdW-DF2's lattice (a = 2.881 Å), and is 8.6 Å thick, with its lowest 57% of atoms held and Al outermost. In rev-vdW-DF2 its surface energy is 26% above that of the lowest face that was tried, (110), at chemical potentials midway between those of the film's equilibria with its two neighbouring solids. In rev-vdW-DF2's tests of this slab with Cl, CO and an adatom, a finer k-mesh than the energies' moved an energy of adsorption by up to 0.02 eV (1.4%), a wider cell (where the site was the same) by 0.007 eV (0.4%), and more held layers by 0.03 eV (1.9%), where the percentages are of those energies' mean size.", "method": "Plane-wave PAW DFT. rev-vdW-DF2 made the structures and vibrations, from starts that learned potentials proposed, and r²SCAN+rVV10, optB88-vdW and RPBE are single points on those structures. optB88-vdW is close kin to rev-vdW-DF2, so their agreement shows little, and RPBE has no dispersion, so it binds large fragments too weakly. A star marks what is adsorbed. Each fragment is alone in its cell on a clean face, where a film that grows is crowded and rough. Energies are electronic, with no zero-point energy unless they say so. The slab is Al48Ni36, with its lowest 48 atoms held, in a cell of 1.00 nm² by 25 Å, with a dipole correction. Its k-mesh is 2×2 shifted for structures and 3×3 shifted for energies, which are extrapolated from a Gaussian smearing of 0.2 eV. Each energy had a search for lower electronic states. rev-vdW-DF2's also tested for a magnet, and the other methods have spin only where it found one. Free molecules and solids were relaxed in rev-vdW-DF2 too, in cells and meshes of their own, and each method has one cutoff for them and the slab. Atoms count as bonded within 1.22 times the sum of their covalent radii plus 0.1 Å, and hollows of different stacking aren't told apart. Wavenumbers are with the slab held still, so by the reduced mass the stretch of a bond to one of its atoms is too low, by up to about half where that atom is much the lighter.", "search": "The learned potential PET-MAD relaxed 32 starts, which were made by docking it at random sites. It then tried 16 changes to the lowest. Another learned potential relaxed 96 more starts. DFT relaxed 2 of the proposed structures.", "known_errors": ["Against 9 binding energies of H, O and small molecules on Ru, Rh and Ir, derived from measurements, the mean absolute error was 0.33 eV (29% of the mean size) in rev-vdW-DF2, 0.49 (43%) in r²SCAN+rVV10, 0.33 (29%) in optB88-vdW and 0.29 (25%) in RPBE. In rev-vdW-DF2, all of them were too strong. RPBE's error is mostly that of NH₃ and two alkanes, which it binds too weakly or not at all. In rev-vdW-DF2, 7 differences between them of over 0.2 eV (0.61 on average) were 25% off, and 100% had the right sign. So rev-vdW-DF2 missed our pass mark (0.2 eV and 25%, with differences under 50% off and 85% right in sign). Trends between faces are barely tested. No measured case had a halogen, a precursor or a large ligand, or was on Mo or a compound.", "A random 75 early fragments were searched again, about three times as hard and from another seed. In rev-vdW-DF2 that found a state over 0.1 eV lower (3% of a mean formation energy) in 6 of them, by at most 0.8 eV. The larger ones among them had had about 50 to 65 starts on PET-MAD, where later ones have 112."], "formation_energy_eV": {"reaction": "PH3(g) → PH2* + 0.5 H2(g)", "rev-vdW-DF2": -1.59, "r²SCAN+rVV10": -1.73, "optB88-vdW": -1.59, "RPBE": -1.19, "range": "0.54 eV, 35% of their mean size (0.14 eV without RPBE)", "signs": "agree"}, "in_rev-vdW-DF2": {"bonded": "P to 2 Al", "bonds_to_the_slab_Å": {"P1–Al(s)": [2.42, 2.42]}, "own_bonds_Å": {"P1–H2": 1.43, "P1–H3": 1.43}, "bader_charge_e": -0.84, "bader_charges_e": {"P1": 0.06, "H2": -0.45, "H3": -0.45}, "work_function_eV": {"clean": 4.22, "with_it": 3.98}, "largest_move_of_a_slab_atom_Å": 0.11, "wavenumbers_cm-1": "104 183 263 372 498 552 994 2293 2319", "structure_Å": "P1 0.00 0.00 1.97; H2 0.92 -0.61 2.87; H3 -0.92 0.61 2.87; Al(s) -0.81 -1.21 0.04; Al(s) 0.81 1.21 0.04"}, "run_times": ["a search for a fragment's poses with the learned potential PET-MAD (87 atoms): 172 s on 16 vCPUs (Intel Xeon).", "relaxations with a learned potential, and not DFT (87 atoms): 11 s on one shared H100.", "rev-vdW-DF2 relaxation of a slab, 3 runs (84 to 87 atoms): 50 to 167 s each on 16 vCPUs (AMD EPYC, Intel Xeon).", "rev-vdW-DF2 single point on a slab, with a search for lower electronic states, 3 runs (84 to 87 atoms): 25 to 516 s each on 16 vCPUs (AMD EPYC, Intel Xeon).", "r²SCAN+rVV10 single point on a slab, with a search for lower electronic states, 2 runs (84 to 87 atoms): 214 to 288 s each on 16 vCPUs (AMD EPYC, Intel Xeon).", "optB88-vdW single point on a slab, with a search for lower electronic states, 2 runs (84 to 87 atoms): 37 to 49 s each on 16 vCPUs (AMD EPYC, Intel Xeon).", "RPBE single point on a slab, with a search for lower electronic states, 2 runs (84 to 87 atoms): 22 to 58 s each on 16 vCPUs (AMD EPYC, Intel Xeon).", "rev-vdW-DF2 force constants of an adsorbate by finite differences in the DFT code (87 atoms): 188 s on 16 vCPUs (AMD EPYC)."]}